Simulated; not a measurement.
{"formula": "TmMoO4Cl", "space_group": "C2/m", "property": "electric field gradients and quadrupole couplings", "method": {"name": "r²SCAN", "program": "our DFT code", "known_error": "In our tests on 74 crystals, 83 quadrupole couplings of various elements lay typically 10% from the measured ones, and within 25% four times in five, though small ones can be far off."}, "notes": ["The gradients are for atoms at rest. Vzz is the tensor's principal value of largest size. A coupling is the size of eQVzz/h, for the isotope's tabulated quadrupole moment Q (Stone, IAEA, INDC(NDS)-0833, 2021). A site's number counts its element's sites in the structure's order.", "Any hyperfine field from the 4f moments of Tm is left out.", "The remaining notes are on the crystal's structure and ground state.", "Tm is calculated as trivalent, with its 4f electrons held in the core, so their moment and levels are left out. Its PAW file is pslibrary's, regenerated with an added f projector that was set by agreement with VASP.", "Tm's empty 4f level may really lie below the conduction band, and narrow the gap.", "The gap in r²SCAN is usually too narrow, unless a real 4f level lies inside it."], "caution": "Some of these results are doubtful; see the notes after them.", "structure": {"cell": {"a": 10.124, "b": 7.128, "c": 6.766, "beta": 107.53}, "sites": [["Tm", "4i", 0.2229, 0, 0.1105], ["Mo", "4i", 0.3626, 0, 0.7314], ["O", "4i", 0.2958, 0, 0.4626], ["O", "4i", 0.456, 0, 0.1973], ["O", "8j", 0.2013, 0.3081, 0.1541], ["Cl", "4i", 0.0091, 0, 0.7648]], "relaxed_in": "r²SCAN", "starting_structure": "a calculated one from the Materials Project"}, "values": {"sites": {"Tm": {"Vzz_1e21_V_per_m2": null}, "Mo": {"Vzz_1e21_V_per_m2": 7.71, "asymmetry": 0.09, "isotope": "95Mo", "quadrupole_coupling_size_MHz": 4.1, "highest_NQR_line_MHz": 1.23}, "O1": {"Vzz_1e21_V_per_m2": -2.51, "asymmetry": 0.96, "isotope": "17O", "quadrupole_coupling_size_MHz": 1.55, "highest_NQR_line_MHz": 0.413}, "O2": {"Vzz_1e21_V_per_m2": 2.84, "asymmetry": 0.86, "isotope": "17O", "quadrupole_coupling_size_MHz": 1.76, "highest_NQR_line_MHz": 0.476}, "O3": {"Vzz_1e21_V_per_m2": -3.35, "asymmetry": 0.84, "isotope": "17O", "quadrupole_coupling_size_MHz": 2.07, "highest_NQR_line_MHz": 0.563}, "Cl": {"Vzz_1e21_V_per_m2": 4.25, "asymmetry": 0.46, "Vzz_axis": "at 37° to its shortest bond (to Tm)", "isotope": "35Cl", "quadrupole_coupling_size_MHz": 8.39, "highest_NQR_line_MHz": 4.34}}}, "ground_state": {"method": "r²SCAN", "program": "our DFT code", "energy_above_hull_meV_per_atom": 0, "magnetic_order_without_4f_moments": "none"}, "notes_on_the_results": {"notes": ["In 10²¹ V/m², Vzz comes out as +10.7 (asymmetry 0.57) at Tm. That isn't given as a value, since the 4f electrons are frozen as a round shell, which leaves out their own gradient.", "By Löwdin's projections, Cl's p orbital along the axis of Vzz holds 1.77 electrons, and the two across it 1.87 each on average. These counts move charge from anions to cations, so they compare only between sites with like neighbours, and to about 0.03 electron. In our tests an imbalance of under 0.2 electron followed the gradient poorly.", "Where the asymmetry is near 1, Vzz's sign and axis say little."]}, "run_times": {"this_property": ["Our DFT code, r²SCAN single point with electric field gradients (14 atoms, 180 k-points): 7 s on 16 vCPUs (AMD EPYC).", "Our DFT code, r²SCAN single point (14 atoms, 180 k-points): 9 s on 16 vCPUs (AMD EPYC).", "Together these used 4.3 vCPU-minutes."]}}